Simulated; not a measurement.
{"formula": "RbVBP2O8(OH)", "space_group": "P2_1/c", "property": "band gap", "method": {"name": "HSE06, without phonons or spin–orbit coupling", "program": "dft", "known_error": "In our tests on seven magnetic oxides of Ti or V, HSE06's gap was 0.9 to 2.2 eV wider than the measured one."}, "notes": ["Excitations within a partly filled d shell can absorb light far below this gap.", "The remaining notes are on the crystal's structure and ground state.", "r²SCAN+U can choose the wrong magnetic order, or give one to a crystal that really has none."], "caution": "The crystal's structure or ground state is in some doubt; see the notes after the results.", "values": {"band_gap_eV": 3.28, "gap_type": "direct", "valence_top_at": "Γ", "conduction_bottom_at": "Γ", "least_direct_gap_eV": 3.28, "sizes_of_the_largest_moments_within_atomic_spheres_μB": {"V": 1.54}}, "structure": {"cell": {"a": 9.43, "b": 8.344, "c": 9.708, "beta": 101.94}, "sites": [["Rb", "4e", 0.1886, 0.0999, 0.0644], ["V", "4e", 0.2096, 0.6511, 0.9382], ["H", "4e", 0.4016, 0.0807, 0.5082], ["B", "4e", 0.3341, 0.061, 0.6965], ["P", "4e", 0.0747, 0.5615, 0.2101], ["P", "4e", 0.4211, 0.7414, 0.721], ["O", "4e", 0.0741, 0.5148, 0.808], ["O", "4e", 0.0894, 0.6643, 0.0829], ["O", "4e", 0.1035, 0.6533, 0.3485], ["O", "4e", 0.1896, 0.0789, 0.7257], ["O", "4e", 0.315, 0.0527, 0.5409], ["O", "4e", 0.3513, 0.6314, 0.8128], ["O", "4e", 0.3595, 0.7162, 0.5653], ["O", "4e", 0.4128, 0.2071, 0.7488], ["O", "4e", 0.4112, 0.5806, 0.2649]], "relaxed_in": "r²SCAN+U (U = 1 eV on V)", "starting_structure": "a measured one from the Crystallography Open Database"}, "ground_state": {"method": "r²SCAN+U", "program": "dft", "energy_above_hull_meV_per_atom": 0, "band_gap_eV": 1.58, "magnetic_order": "ferromagnetic", "kind_of_order_is_decided_in_this_method": false}, "notes_on_the_results": {"notes": ["Both edges belong to the majority spin.", "The remaining notes are on the crystal's structure and ground state.", "The magnetic order is undecided, since the lowest states are too close to rank with confidence."]}, "run_times": {"this_property": ["HSE06 single point with band energies (60 atoms, 12 k-points, bands at 7 k-points, spin-polarised): 1.7 min on 32 vCPUs (AMD EPYC)."]}}